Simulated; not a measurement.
{"title": "Selective deposition: Hf(NMe₂)₄ [tetrakis(dimethylamido)hafnium] on a layer of the inhibitor BuNH₂ [butylamine] on bare Ru(0001)", "layer": {"each_molecule_binds_by": "BuNH₂ → C₄H₁₀N* + ½ H₂", "molecules_in_the_full_cell": 4, "molecules_per_nm2": 2.5, "note": "The layer is taken as given here, whether or not it would form and last at a process's temperature."}, "notation": "A star marks what is bound to the surface, and an inhibitor's group is written as its formula in square brackets.", "series": [{"series": "Selective deposition: Hf(NMe₂)₄ [tetrakis(dimethylamido)hafnium] on a layer of BuNH₂ [butylamine] on each surface", "what_changes": "the surface"}, {"series": "Selective deposition: each precursor on a layer of BuNH₂ [butylamine] on bare Ru(0001)", "what_changes": "the precursor"}, {"series": "Selective deposition: Hf(NMe₂)₄ [tetrakis(dimethylamido)hafnium] on a layer of each inhibitor on bare Ru(0001)", "what_changes": "the inhibitor"}], "method": {"slab": "The slab was cut from the bulk crystal, with 4 atomic layers. The lowest 2 are held at the bulk's places. Its pattern was then repeated in a wider cell. Learned potentials proposed the layer's packing. For this record DFT relaxed all but the 50 held atoms of the slab's 160 (Ru₁₀₀C₁₆H₄₀N₄), in a periodic cell of 13.49 by 13.49 Å at 120° (1.57 nm²) that is 30 Å high. Those atoms and that height are the full layer's.", "dft": "Plane-wave PAW DFT, with a cutoff of 510 eV (around which the plane waves fade out), a 2×2 mesh of k-points shifted from Γ by 0.5 and 0.5 of a step, Gaussian smearing of 0.2 eV and a dipole correction. Each gas is one molecule in a box, at the same cutoff. Structures were converged on r²SCAN+rVV10's own forces, to 0.05 eV/Å, or at worst 0.1, unless a doubt says otherwise, by our optimiser, in which a learned potential only chooses the next point. Each energy is then a single point with a search for lower electronic states, magnetic ones included. The values in optB88-vdW and rev-vdW-DF2 are such single points on r²SCAN+rVV10's structures, and not those methods' own minima or saddles.", "search": "The structures were proposed by the potential PET-MAD (PET-MAD-S 1.6, learned from r²SCAN without spin), with D3(BJ) added. For binding, the whole precursor was dropped on the layer from up to 30 starts, and the lowest were briefly annealed with the layer. A reaction's own start counts as bound too, unless the potential's way in to it has a hump that would hinder it. A lower start behind such a hump is noted, or listed as a reaction if it binds by over 1.8 eV. Each search's energies count from the lowest, in DFT, of a few forms of the layer alone, among them any lower one that it had itself made. These reactions were searched, unless a note says otherwise: the sort that is fastest on the clean face and up to two others, at the roomiest places that the layer leaves, and the likeliest of a few sorts of attack on the inhibitor. For each, the precursor was lowered into the layer from up to 30 starts, held with its bonds half made, and annealed. The lowest structures were climbed to saddles, or scanned along those bonds. Where the top was low, the precursor was also drawn back out by stages, to look for a higher point on its way in. DFT then converged the best path's top and its products, but didn't follow the path between them. A saddle has a negative curvature in DFT along the reacting bonds, and may have soft unstable motions besides. Where none was reached, the top is a structure that springs held, without the springs' energy, which can lie above or below the true saddle. Where the way in has a top too, the values are for the one whose free energy at 500 K is estimated to be higher, and each rate takes whichever is higher by its own method and temperature. A second learned potential also annealed some of the best structures, and its structure is used where DFT found that clearly lower. A lower pose or path, or another reaction altogether, may exist.", "states": "All of these are r²SCAN+rVV10's, unless a key names another method. An atom's number is its place in the cell, and a bonded neighbour is any atom within about 1.3 times the sum of the covalent radii, which at a saddle can be a mere contact. Energies count from the surface before the step, with any arriving gas far away. The dipole is the whole cell's, and is positive where its positive end is on top. The room above a site is the mean distance to the inhibitors' nearest heavy atom from points 1.5, 3 and 4.5 Å above it, each counted up to 6 Å. Positions are those of the precursor and the atoms that hold it, with the vacuum along +z.", "rates": "Rates are by transition-state theory, from each named method's energies on r²SCAN+rVV10's structures, with a value for each temperature. The spread is the range of the methods' logarithms. rev-vdW-DF2 and optB88-vdW are close kin, so their agreement shows little. Gases are ideal, with their translation, rigid rotation, symmetry number and spin. Estimated vibrations come from a rule of ours, which turns a gas's rigid motions into soft vibrations and is fitted to calculated ones, so their prefactors are only typical ones. On 919 calculated states, most of them outside that fit, it misses the free energy's thermal part by 12% on average (about 13-fold in a rate at 280 °C), and by far more with bulky ligands, so it's shifted to match a like calculated state where there is one. For a bulky precursor that is bonded or reacting on an insulator's layer, that shift instead comes from fits of ours to how tightly its structure is held, made on about 4,000 calculated states. With each face left out in turn, they miss those states' thermal part by 5% on average (about threefold in a rate at 250 °C). They're less sure in the most crowded states, and at a top that is no saddle. On a conductor's layer the same fits are used, and are less sure, since they were made on insulators. They're corrected there by half of their mean miss on the clean face, for that precursor or else for others. Every site is taken to cover 0.2 nm², to match the calculated one, to ignore its neighbours and to trap each molecule that strikes it while it's empty. Desorption follows from that by detailed balance. “At once” marks a constant over kT/h, about 10¹³ s⁻¹, where this theory fails and no spread is given. A reaction's rate is how fast an unreacted site is converted for good, if that were its only reaction. A product can fall back until its by-product leaves, or until a further step uses it up, which is assumed to take a second. Only the time that a site spends unreacted is counted, so a rate can exceed that step's. An H atom that splits off an arriving molecule on a metal is assumed not to return. The rate includes the wait for a molecule, so it can't exceed the collisions, and methods that all reach that limit may still differ on the barrier. Tunnelling, other conformers and a weakly bound molecule's free gliding are left out, so the spread isn't the whole error. These are single steps on an ideal face, and not rates of growth."}, "known_errors": ["This method's transition states missed our check against measurements: r²SCAN+rVV10 put 18 of 19, mostly of small molecules on silicon and metals, lower against the gas than experiments do, and was off by 0.38 eV on average (76% of their mean size, or 3.7 decades in a rate at 250 °C), and rev-vdW-DF2 by 0.30 eV (59%). A second check judged r²SCAN+rVV10's mean errors by pass marks that we fixed beforehand. Its measurements are mostly of small molecules, and its desorptions mostly of weakly bound ones, near 200 K. The 55 free-energy barriers to desorption from metals were 22% off, mostly too high, which passes, but is no better than guessing one value for all (rev-vdW-DF2 was 30% off, mostly too low, and misses). Without Au and Ag r²SCAN+rVV10's error is 32%, which would miss. The 31 on bare oxides and graphite were 18% off, which passes (rev-vdW-DF2 was 29% off, and misses). The 20 prefactors of desorption were 1.5 decades off, mostly too high, which only just passes, but is no better than guessing one value for all. The 16 free-energy barriers to a first reaction on metals were 26% off, mostly too low, which misses (rev-vdW-DF2 was 26% off, mostly too low, and misses). The 14 free-energy barriers to a layer's decomposition on metals were 51% off, mostly too high, which misses, and is no better than guessing one value for all (rev-vdW-DF2 was 50% off, and misses). The worst was four times too high, in a perfect layer that left its fragments no free site, and 3 more layers gave no value. The 10 chances that a precursor reacts at a collision were 4.2 decades off, too high in 8, which misses, and is no better than guessing one value for all (rev-vdW-DF2 was 4.0 decades off, too high in 8, and misses). About half of those references are our estimates from the dose that saturates a face, whereas the calculation is for its best site. The 12 chances that H₂ or CH₄ reacts at a collision with a metal were 1.6 decades off, too high in 12, which passes (rev-vdW-DF2 was 1.0 decades off, too high in 10, and passes). The 43 full layers' densities were 27% off, which misses. On metals the outcome was right for 42 of 43 molecules that react on heating, and 18 of 27 that leave whole, which misses. Another 5 of its slowest cases hadn't ended. No rate was checked for a precursor of Mo, Ru or Hf, on a native oxide, or for any precursor on a layer.", "The layer is one packing in a small periodic cell, on an ideal slab, and a missing molecule repeats in every cell. A real layer has a range of gaps, and boundaries and dirt, and can spread aside to make room. A co-reactant can also change it, as by hydrolysing a silane's remaining ligands. So these numbers don't say whether a real film grows. No barrier in a layer has been checked against a measurement.", "Forty cases on layers were searched again, from another seed and with twice the effort. In r²SCAN+rVV10, 76 bound states moved by 0.06 eV on average (5% of the binding), and three were lower by 0.2 to 0.9 eV. 126 reactions' tops moved by 0.15 eV (13% of their mean distance from the gas's level): 12 were lower by 0.2 to 1.3 eV, and 14 higher by 0.2 to 1.0. So the fastest rate at 250 °C moved over a hundredfold on 17 of 75 faces. Both searches share their potentials and their rules for sites, and can miss the same path.", "Outside the rates, energies are electronic ones, extrapolated to no smearing, with no zero-point, thermal or entropy terms and no spin–orbit coupling. They hold for this slab and coverage, and the slab's size wasn't varied for this case.", "These are calculated steps on ideal slabs, and no forecast of whether or where a film grows, even where the methods agree. A rule that we built on such steps called 22 of 50 published cases of selective deposition rightly (44%), where always saying “no selectivity” gets 25."], "on_the_full_layer": {"the_layer_alone": {"room_above_the_roomiest_site_Å": 3.1, "work_function_eV": 3.01, "dipole_e_Å": 1.87}, "binding": {"value": {"quantity": "adsorption energy of the whole precursor, which is negative where it binds", "eV": {"r²SCAN+rVV10": -1.0, "optB88-vdW": -1.22, "rev-vdW-DF2": -0.83}, "agreement": "The slab's 3 methods with dispersion agree on the sign, and span 0.39 eV, or 39% of r²SCAN+rVV10's value."}, "held_by": "no bond or hydrogen bond, going by distances", "shortest_distances_Å": {"its H to the face's Ru": 2.82}, "height_of_its_Hf_above_the_undisturbed_layer's_highest_heavy_atom_Å": 1.6, "bader_charge_of_the_bound_molecule_e": -0.02}, "reactions": [{"sort": "scission of one of its C–H bonds", "equation": "Hf(NMe₂)₄ → C₈H₂₃HfN₄* + H*, by C–H scission", "outcome": "DFT converged a saddle, which in the learned potential leads from the whole precursor to the products. On the way in between the inhibitors, the potential found no hump that lay above both its own top of the reaction and a level 1.1 eV under the gas.", "values": [{"quantity": "energy of the saddle, from the layer and the gas apart", "eV": {"r²SCAN+rVV10": 0.14, "optB88-vdW": 0.07, "rev-vdW-DF2": 0.38}, "agreement": "The slab's 3 methods with dispersion agree on the sign, and span 0.31 eV, or 221% of r²SCAN+rVV10's value."}, {"quantity": "barrier, from the bound precursor to the saddle", "eV": {"r²SCAN+rVV10": 1.14, "optB88-vdW": 1.29, "rev-vdW-DF2": 1.22}, "agreement": "The slab's 3 methods with dispersion span 0.15 eV, or 13% of r²SCAN+rVV10's value."}, {"quantity": "that top less the same reaction's on the clean face, each from its own reactants apart, in its own cell and at its own best site, which needn't be the same one", "eV": {"r²SCAN+rVV10": 3.71, "optB88-vdW": 2.8, "rev-vdW-DF2": 3.22}, "agreement": "The slab's 3 methods with dispersion agree on the sign, and span 0.91 eV, or 25% of r²SCAN+rVV10's value."}, {"quantity": "reaction energy with all the products on the surface, from the layer and the gas apart", "eV": {"r²SCAN+rVV10": -0.68, "optB88-vdW": -0.41, "rev-vdW-DF2": -0.22}, "agreement": "The slab's 3 methods with dispersion agree on the sign, and span 0.46 eV, or 68% of r²SCAN+rVV10's value."}], "states": [{"state": "the reaction's top", "energy_eV": 0.14, "lengths_Å": {"C164–H168": 1.62, "H168–Ru84": 1.64, "C164–Ru84": 2.33}, "height_of_its_Hf_above_the_undisturbed_layer's_highest_heavy_atom_Å": 0.8, "bonded_neighbours_Å": {"Ru84": "H168 1.64, C164 2.33, 9 Ru at 2.65 to 2.76", "C164": "H169 1.09, H170 1.10, N163 1.46, Ru84 2.33", "H168": "Ru84 1.64"}, "bader_charges_e": {"Ru84": 0.06, "C164": 0.18, "H168": -0.06}, "work_function_eV": 2.84, "dipole_e_Å": 2.01}, {"state": "the products on the surface", "energy_eV": -0.68, "lengths_Å": {"C164–H168": 2.53, "H168–Ru84": 1.78, "C164–Ru84": 2.14}, "height_of_its_Hf_above_the_undisturbed_layer's_highest_heavy_atom_Å": 0.5, "bonded_neighbours_Å": {"Ru84": "H168 1.78, C164 2.14, 9 Ru at 2.63 to 2.84", "C164": "H169 1.13, H170 1.17, N163 1.46, Ru84 2.14", "H168": "Ru84 1.78, Ru85 1.82, Ru80 2.00"}, "bader_charges_e": {"Ru84": 0.18, "C164": 0.12, "H168": -0.28}, "work_function_eV": 2.82, "dipole_e_Å": 2.02}], "positions_Å": {"the reaction's top": "Ru84 2.70 3.08 12.46; Hf161 1.31 3.54 17.50; C162 3.48 2.11 16.87; N163 2.57 2.89 16.00; C164 3.23 3.16 14.73; H165 4.48 2.55 16.92; H166 3.58 1.07 16.55; H167 3.11 2.07 17.91; H168 1.86 3.16 13.86; H169 3.69 4.15 14.73; H170 4.03 2.42 14.58; C171 2.11 5.03 20.05; N172 2.47 4.69 18.69; C173 3.77 5.21 18.34; H174 2.83 4.61 20.78; H175 1.12 4.64 20.30; H176 2.09 6.12 20.21; H177 4.03 4.95 17.30; H178 3.81 6.31 18.42; H179 4.57 4.81 18.99; C180 -0.55 2.35 19.59; N181 0.45 2.03 18.59; C182 0.75 0.62 18.59; H183 -0.84 3.41 19.52; H184 -1.47 1.75 19.45; H185 -0.19 2.17 20.61; H186 1.47 0.36 17.81; H187 -0.16 0.02 18.40; H188 1.16 0.28 19.55; C189 -0.31 6.26 17.30; N190 -0.22 4.83 17.07; C191 -1.45 4.33 16.49; H192 0.60 6.63 17.79; H193 -1.17 6.50 17.94; H194 -0.45 6.83 16.37; H195 -1.46 3.24 16.47; H196 -1.58 4.68 15.44; H197 -2.33 4.66 17.07"}}, {"sort": "scission of its Hf–NMe₂ bond", "equation": "Hf(NMe₂)₄ → Hf(NMe₂)₃* + NMe₂*"}, {"sort": "an attack at the inhibitor's own N–H", "equation": "[C₄H₉N]H* + Hf(NMe₂)₄ → [C₄H₉N]Hf(NMe₂)₃* + HNMe₂"}], "rates": {"celsius": [150, 250, 350], "gas_pressure_Pa": 10, "log10_collisions_with_a_site_per_second": [4.1, 4.1, 4.0], "the_whole_molecule": {"vibrations": "estimated", "entropy_of_adsorption_J_per_mol_K_at_250_C_and_1_bar": -215, "desorption": {"log10_prefactor_per_second_at_250_C": 19.1, "arrhenius_activation_energy_eV_at_250_C": {"r²SCAN+rVV10": 0.89, "rev-vdW-DF2": 0.72, "optB88-vdW": 1.11}, "log10_rate_constant_per_second": {"r²SCAN+rVV10": [8.5, 10.5, 11.9], "rev-vdW-DF2": [10.5, 12.2, "at once"], "optB88-vdW": [5.8, 8.4, 10.1], "spread": [4.7, 3.8, null]}}, "log10_share_of_sites_taken_if_it_did_not_react": {"r²SCAN+rVV10": [-4.4, -6.5, -7.9], "rev-vdW-DF2": [-6.4, -8.1, -9.2], "optB88-vdW": [-1.7, -4.3, -6.0], "spread": [4.7, 3.8, 3.2]}}, "reactions": [{"equation": "Hf(NMe₂)₄ → C₈H₂₃HfN₄* + H*, by C–H scission", "note": "By r²SCAN+rVV10 at 150 °C its H could return within a second, so its rate holds only if that H is carried off.", "vibrations": "estimated", "over_its_transition_state_from_the_bound_molecule": {"log10_prefactor_per_second_at_250_C": 10.8, "arrhenius_activation_energy_eV_at_250_C": {"r²SCAN+rVV10": 0.94, "rev-vdW-DF2": 1.01, "optB88-vdW": 1.09}, "log10_rate_constant_per_second": {"r²SCAN+rVV10": [-0.3, 1.8, 3.3], "rev-vdW-DF2": [-1.2, 1.1, 2.6], "optB88-vdW": [-2.2, 0.3, 2.0], "spread": [1.9, 1.5, 1.3]}}, "log10_reverse_rate_constant_per_second": {"r²SCAN+rVV10": [3.7, 5.7, 7.0], "rev-vdW-DF2": [6.2, 7.7, 8.7], "optB88-vdW": [7.8, 8.9, 9.7], "spread": [4.1, 3.2, 2.7]}, "log10_chance_that_a_colliding_molecule_reacts_before_it_leaves": {"r²SCAN+rVV10": [-8.8, -8.7, -8.6], "rev-vdW-DF2": [-11.8, -11.1, -10.6], "optB88-vdW": [-8.0, -8.1, -8.1], "spread": [3.8, 3.0, 2.5]}, "log10_rate_per_site_per_second_if_it_were_the_only_reaction": {"r²SCAN+rVV10": [-4.7, -4.6, -4.6], "rev-vdW-DF2": [-7.6, -7.0, -6.6], "optB88-vdW": [-3.9, -4.0, -4.1], "spread": [3.7, 3.0, 2.5]}}, {"equation": "Hf(NMe₂)₄ → Hf(NMe₂)₃* + NMe₂*"}, {"equation": "[C₄H₉N]H* + Hf(NMe₂)₄ → [C₄H₉N]Hf(NMe₂)₃* + HNMe₂, where the inhibitor's group is in square brackets", "vibrations": "estimated", "over_its_transition_state_from_the_bound_molecule": {"log10_prefactor_per_second_at_250_C": 10.6, "arrhenius_activation_energy_eV_at_250_C": {"r²SCAN+rVV10": 0.91, "rev-vdW-DF2": 0.96, "optB88-vdW": 0.96}, "log10_rate_constant_per_second": {"r²SCAN+rVV10": [-0.3, 1.8, 3.2], "rev-vdW-DF2": [-0.8, 1.4, 2.9], "optB88-vdW": [-0.8, 1.4, 2.8], "spread": [0.5, 0.4, 0.4]}}, "log10_reverse_rate_constant_per_second": {"r²SCAN+rVV10": [10.3, 11.1, 11.7], "rev-vdW-DF2": [12.0, 12.5, 12.8], "optB88-vdW": [11.8, 12.4, 12.7], "spread": [1.7, 1.4, 1.1]}, "desorption_of_its_by_product": "at once", "log10_chance_that_a_colliding_molecule_reacts_before_it_leaves": {"r²SCAN+rVV10": [-8.8, -8.7, -8.7], "rev-vdW-DF2": [-11.3, -10.8, -10.4], "optB88-vdW": [-6.7, -7.0, -7.2], "spread": [4.6, 3.8, 3.2]}, "log10_rate_per_site_per_second_if_it_were_the_only_reaction": {"r²SCAN+rVV10": [-4.6, -4.7, -4.6], "rev-vdW-DF2": [-7.2, -6.7, -6.4], "optB88-vdW": [-2.5, -2.9, -3.2], "spread": [4.7, 3.8, 3.2]}}]}}, "on_the_layer_with_one_molecule_missing": {"the_layer_alone": {"room_above_the_roomiest_site_Å": 3.9, "work_function_eV": 3.27, "dipole_e_Å": 1.65}, "binding": {"value": {"quantity": "adsorption energy of the whole precursor, which is negative where it binds", "eV": {"r²SCAN+rVV10": -1.9, "optB88-vdW": -1.54, "rev-vdW-DF2": -1.3}, "agreement": "The slab's 3 methods with dispersion agree on the sign, and span 0.60 eV, or 32% of r²SCAN+rVV10's value."}, "held_by": "bonding of its Hf to the face's Ru and bonding of its N to the face's Ru", "shortest_distances_Å": {"its Hf to the face's Ru": 2.98, "its N to the face's Ru": 2.18}, "height_of_its_Hf_above_the_undisturbed_layer's_highest_heavy_atom_Å": -1.6, "bader_charge_of_the_bound_molecule_e": -0.04}, "reactions": [{"sort": "scission of one of its C–H bonds", "equation": "Hf(NMe₂)₄ → C₈H₂₃HfN₄* + H*, by C–H scission", "outcome": "DFT converged a saddle, which in the learned potential leads from the whole precursor to the products. On the way in between the inhibitors, the potential found no hump that lay above both its own top of the reaction and a level 1.1 eV under the gas.", "values": [{"quantity": "energy of the saddle, from the layer and the gas apart", "eV": {"r²SCAN+rVV10": -1.51, "optB88-vdW": -1.1, "rev-vdW-DF2": -0.94}, "agreement": "The slab's 3 methods with dispersion agree on the sign, and span 0.57 eV, or 38% of r²SCAN+rVV10's value."}, {"quantity": "barrier, from the bound precursor to the saddle", "eV": {"r²SCAN+rVV10": 0.39, "optB88-vdW": 0.44, "rev-vdW-DF2": 0.36}, "agreement": "The slab's 3 methods with dispersion span 0.08 eV, or 21% of r²SCAN+rVV10's value."}, {"quantity": "that top less the same reaction's on the clean face, each from its own reactants apart, in its own cell and at its own best site, which needn't be the same one", "eV": {"r²SCAN+rVV10": 2.07, "optB88-vdW": 1.63, "rev-vdW-DF2": 1.89}, "agreement": "The slab's 3 methods with dispersion agree on the sign, and span 0.44 eV, or 21% of r²SCAN+rVV10's value."}, {"quantity": "reaction energy with all the products on the surface, from the layer and the gas apart", "eV": {"r²SCAN+rVV10": -2.52, "optB88-vdW": -2.0, "rev-vdW-DF2": -1.9}, "agreement": "The slab's 3 methods with dispersion agree on the sign, and span 0.62 eV, or 25% of r²SCAN+rVV10's value."}], "states": [{"state": "the reaction's top", "energy_eV": -1.51, "lengths_Å": {"C149–H153": 1.5, "H153–Ru90": 1.65, "C149–Ru90": 2.26}, "height_of_its_Hf_above_the_undisturbed_layer's_highest_heavy_atom_Å": -1.6, "bonded_neighbours_Å": {"Ru90": "H153 1.65, C149 2.26, 9 Ru at 2.60 to 2.74", "C149": "H154 1.10, H155 1.10, N148 1.43, Ru90 2.26", "H153": "Ru90 1.65"}, "bader_charges_e": {"Ru90": 0.05, "C149": 0.23, "H153": -0.04}, "work_function_eV": 3.0, "dipole_e_Å": 1.87}, {"state": "the products on the surface", "energy_eV": -2.52, "lengths_Å": {"C149–H153": 2.75, "H153–Ru90": 1.83, "C149–Ru90": 2.13}, "height_of_its_Hf_above_the_undisturbed_layer's_highest_heavy_atom_Å": -1.6, "bonded_neighbours_Å": {"Ru90": "H153 1.83, C149 2.13, 9 Ru at 2.60 to 2.79", "C149": "H155 1.10, H154 1.18, N148 1.44, Ru90 2.13, Ru94 2.32", "H153": "Ru81 1.82, Ru90 1.83, Ru85 1.95"}, "bader_charges_e": {"Ru90": 0.17, "C149": 0.12, "H153": -0.28}, "work_function_eV": 3.04, "dipole_e_Å": 1.83}], "positions_Å": {"the reaction's top": "Ru89 1.30 5.40 12.42; Ru90 -1.36 5.46 12.34; Ru93 2.74 7.83 12.51; Hf146 2.37 6.20 15.06; C147 0.60 3.84 15.00; N148 0.60 5.18 14.44; C149 -0.73 5.70 14.49; H150 0.26 3.86 16.04; H151 -0.12 3.19 14.44; H152 1.58 3.37 14.93; H153 -1.63 4.74 13.80; H154 -0.75 6.80 14.46; H155 -1.24 5.39 15.42; C156 0.29 7.70 16.87; N157 1.33 6.71 16.81; C158 1.26 5.88 18.00; H159 0.45 8.44 17.68; H160 0.20 8.26 15.94; H161 -0.70 7.25 17.06; H162 1.49 6.46 18.91; H163 1.95 5.04 17.94; H164 0.25 5.47 18.14; C165 3.84 3.55 16.06; N166 3.67 4.99 16.09; C167 4.34 5.58 17.23; H168 3.66 3.15 15.06; H169 3.16 3.04 16.77; H170 4.85 3.26 16.34; H171 3.93 6.57 17.46; H172 4.23 4.97 18.13; H173 5.42 5.71 17.05; C174 2.42 9.42 15.18; N175 3.04 8.20 14.68; C176 4.42 8.17 15.17; H177 1.41 9.51 14.78; H178 2.37 9.41 16.28; H179 2.99 10.30 14.86; H180 4.88 7.20 15.00; H181 5.05 8.91 14.64; H182 4.46 8.40 16.25"}}], "not_searched": ["No further reaction was searched, since in the learned potential the precursor reacts freely with the face itself."], "rates": {"celsius": [150, 250, 350], "gas_pressure_Pa": 10, "log10_collisions_with_a_site_per_second": [4.1, 4.1, 4.0], "the_whole_molecule": {"vibrations": "estimated", "entropy_of_adsorption_J_per_mol_K_at_250_C_and_1_bar": -328, "desorption": {"log10_prefactor_per_second_at_250_C": 25.0, "arrhenius_activation_energy_eV_at_250_C": {"r²SCAN+rVV10": 1.87, "rev-vdW-DF2": 1.28, "optB88-vdW": 1.52}, "log10_rate_constant_per_second": {"r²SCAN+rVV10": [2.6, 6.9, 9.8], "rev-vdW-DF2": [9.8, 12.7, "at once"], "optB88-vdW": [6.9, 10.3, 12.7], "spread": [7.2, 5.8, null]}}, "log10_share_of_sites_taken_if_it_did_not_react": {"r²SCAN+rVV10": [0.0, -2.8, -5.8], "rev-vdW-DF2": [-5.6, -8.6, -10.6], "optB88-vdW": [-2.7, -6.3, -8.6], "spread": [5.6, 5.8, 4.8]}}, "reactions": [{"equation": "Hf(NMe₂)₄ → C₈H₂₃HfN₄* + H*, by C–H scission", "note": "By r²SCAN+rVV10 at 350 °C its H could return within a second, so its rate holds only if that H is carried off.", "vibrations": "estimated", "over_its_transition_state_from_the_bound_molecule": {"log10_prefactor_per_second_at_250_C": 13.4, "arrhenius_activation_energy_eV_at_250_C": {"r²SCAN+rVV10": 0.34, "rev-vdW-DF2": 0.31, "optB88-vdW": 0.4}, "log10_rate_constant_per_second": {"r²SCAN+rVV10": [9.4, 10.1, 10.7], "rev-vdW-DF2": [9.8, 10.4, 10.9], "optB88-vdW": [8.7, 9.6, 10.2], "spread": [1.1, 0.8, 0.7]}}, "log10_reverse_rate_constant_per_second": {"r²SCAN+rVV10": [0.8, 3.2, 4.8], "rev-vdW-DF2": [1.5, 3.8, 5.3], "optB88-vdW": [2.1, 4.3, 5.7], "spread": [1.3, 1.1, 0.9]}, "log10_chance_that_a_colliding_molecule_reacts_before_it_leaves": {"r²SCAN+rVV10": [0.0, 0.0, -0.1], "rev-vdW-DF2": [-0.3, -2.3, -3.7], "optB88-vdW": [0.0, -0.8, -2.4], "spread": [0.3, 2.3, 3.6]}, "log10_rate_per_site_per_second": {"r²SCAN+rVV10": [4.1, 4.1, 4.0], "rev-vdW-DF2": [3.8, 1.8, 0.3], "optB88-vdW": [4.1, 3.3, 1.6], "spread": [0.3, 2.3, 3.7]}}]}}, "run_times": ["annealing of the layer with the learned potential PET-MAD and D3(BJ), 2 runs (145 to 160 atoms): 325 to 338 s each on 16 vCPUs (AMD EPYC).", "search for the precursor's poses on the layer with the learned potential PET-MAD and D3(BJ), 2 runs (182 to 197 atoms): 699 to 1,095 s each on 16 vCPUs (AMD EPYC).", "search for the precursor's reaction in the layer with the learned potential PET-MAD and D3(BJ), 4 runs (182 to 197 atoms): 2,201 to 3,598 s each on 16 vCPUs (AMD EPYC, Intel Xeon).", "r²SCAN+rVV10 relaxation of a molecule in the DFT code, with the learned potential PET-MAD choosing the steps (37 atoms): 169 s on 16 vCPUs (AMD EPYC).", "r²SCAN+rVV10 single point of a molecule in the DFT code, with a search for lower electronic states (37 atoms): 47 s on 16 vCPUs (AMD EPYC).", "r²SCAN+rVV10 relaxation, with the learned potential PET-MAD choosing the steps, 14 runs (145 to 197 atoms): 78 to 1,249 s each on 16 vCPUs (AMD EPYC, Intel Xeon).", "anneals by molecular dynamics, and relaxations with a learned potential, and not DFT, 7 runs (182 to 197 atoms): 107 to 263 s each on one shared H100.", "r²SCAN+rVV10 single point, with a search for lower electronic states, 12 runs (145 to 197 atoms): 1,598 to 7,314 s each on 16 vCPUs (AMD EPYC, Intel Xeon).", "r²SCAN+rVV10 search for a saddle in the DFT code, with the learned potential PET-MAD choosing the steps, 6 runs (182 to 197 atoms): 296 to 1,710 s each on 16 vCPUs (AMD EPYC, Intel Xeon).", "r²SCAN+rVV10 held relaxation, with the learned potential PET-MAD choosing the steps (197 atoms): 449 s on 16 vCPUs (Intel Xeon).", "r²SCAN+rVV10 relaxation of a molecule in the DFT code, with the learned potential PET-MAD choosing the steps (10 atoms): 28 s on 8 vCPUs (AMD EPYC).", "r²SCAN+rVV10 single point of a molecule in the DFT code, with a search for lower electronic states (10 atoms): 24 s on 8 vCPUs (AMD EPYC).", "rev-vdW-DF2 single point, with a search for lower electronic states, 12 runs (145 to 197 atoms): 791 to 3,344 s each on 16 vCPUs (AMD EPYC, Intel Xeon).", "optB88-vdW single point, with a search for lower electronic states, 12 runs (145 to 197 atoms): 820 to 3,487 s each on 16 vCPUs (AMD EPYC, Intel Xeon).", "rev-vdW-DF2 single point of a molecule in the DFT code, with a search for lower electronic states (37 atoms): 23 s on 16 vCPUs (AMD EPYC).", "optB88-vdW single point of a molecule in the DFT code, with a search for lower electronic states (37 atoms): 24 s on 16 vCPUs (AMD EPYC).", "rev-vdW-DF2 single point of a molecule in the DFT code, with a search for lower electronic states (10 atoms): 25 s on 8 vCPUs (Intel Xeon).", "optB88-vdW single point of a molecule in the DFT code, with a search for lower electronic states (10 atoms): 25 s on 8 vCPUs (Intel Xeon)."]}